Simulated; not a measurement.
{"formula": "FeO", "space_group": "C2/m", "property": "the thermal expansion, the Grüneisen parameter, and the volume and bulk modulus when warm", "method": {"name": "quasi-harmonic phonons, starting from the crystal as relaxed in r²SCAN+U (U = 2.5 eV on Fe)", "program": "dft", "settings": {"functional": "PBEsol", "axes": false}, "run_in": "PBEsol", "in_general": "Phonons at a few wavevectors are calculated with the crystal pulled and pushed, after relaxing it in the chosen functional. Grüneisen's relation gives the expansion, at the volume of 0 K. Further anharmonicity and magnetic disorder are left out. For 50 simple crystals at 300 K, PBEsol and r²SCAN were typically 5–10% off measurement, and one time in ten a quarter off (Adachi, 2009; Corruccini and Gniewek, 1961; others). The DFT code gives the forces and stresses. Our own scripts take the compliance and the phonons by finite differences, and sum over the modes. Learned potentials, on structures that they relaxed, usually guide the choice of wavevectors and swelling.", "caveats": ["Real wüstite lacks some of its Fe. This is ideal FeO, starting from the slightly rhombohedral cell that was measured at 10 K."]}, "structure": {"cell": {"a": 5.113, "b": 3.202, "c": 3.185, "beta": 127.23}, "sites": [["Fe", "2a", 0, 0, 0], ["O", "2d", 0, 0.5, 0.5]], "relaxed_in": "r²SCAN+U (U = 2.5 eV on Fe)", "starting_structure": "a measured one from the Crystallography Open Database"}, "values": {"mean_linear_thermal_expansion_at_300_K_by_PBEsol_in_10⁻⁶/K": null, "mean_linear_thermal_expansion_from_300_to_1000_K_by_PBEsol_in_10⁻⁶/K": null, "mean_Grüneisen_parameter_at_300_K_by_PBEsol": null, "thermal_pressure_coefficient_at_300_K_by_PBEsol_in_MPa/K": null, "Reuss_bulk_modulus_at_300_K_by_PBEsol_in_GPa": null, "heat_capacity_at_constant_pressure_at_300_K_by_PBEsol_in_J/(K·mol_of_atoms)": null, "volume_at_300_K_with_vibrations_by_PBEsol_in_Å³_per_atom": null, "mean_linear_thermal_expansion_at_300_K_in_the_full_quasi-harmonic_approximation_by_PBEsol_in_10⁻⁶/K": null, "share_of_the_positive_part_of_the_expansion_at_300_K_that_modes_with_a_negative_Grüneisen_parameter_cancel_by_PBEsol_in_%": null}, "notes_on_the_results": {"notes": ["Thermal expansion, quasi-harmonic to first order, in the DFT code with PBEsol, after relaxing the crystal again in that method, to 9.21 Å³ per atom (11% less than in r²SCAN+U) and space group R-3m. There it has lost its gap, so it is in another electronic state. Its largest moment there is 3.20 μB, where r²SCAN+U gave 3.37. The expansion isn't settled, since that state's volume is 11% smaller than the ground state's, so its expansion would be another crystal's.", "Structure in PBEsol: {\"group\": \"R-3m\", \"cell\": {\"a\": 2.793, \"c\": 8.175}, \"sites\": [[\"Fe\", \"3a\", 0, 0, 0], [\"O\", \"3b\", 0, 0, 0.5]]} Neighbours: Fe has 6 O at 2.11 Å and 6 Fe at 2.79 Å [FeO₆ octahedron, angles 83 to 97°]. O has 6 Fe at 2.11 Å."]}, "run_times": {"this_calculation": ["PBEsol single point (4 atoms, 240 k-points, spin-polarised): 10 s on 4 vCPUs (Intel Xeon).", "PBEsol relaxation, 3 runs (4 atoms, spin-polarised): from 33 s (1,014 k-points, 5 steps) to 10 min (5,776 k-points, 5 steps) on 16 vCPUs (Intel Xeon), summing to 12 min.", "Together these used 3.1 vCPU-hours."]}}